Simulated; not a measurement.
{"reaction": "InH2(NEtMe) → InH3 + MeN=CHMe", "what": "β-Hydride elimination from NEtMe in (ethylmethylamido)dihydridoindium, in the gas", "ligands": {"NEtMe": "ethylmethylamido"}, "about": "Each species is calculated as one uncharged molecule in vacuum, in its lowest form found, whatever its form in a real solid, liquid or vapour. Molecules are chosen to fill series, and some have never been made.", "series": ["β-Hydride elimination from NEtMe in MH2(NEtMe), in the gas", "β-Hydride elimination from X in InH2X, in the gas", "β-Hydride elimination from NEtMe in In(NEtMe)Z2, in the gas"], "method": {"program": "The DFT code, in Gaussian basis sets, with all electrons and scalar relativity (X2C).", "structures": "Shapes, conformers and spins were searched with the learned potential OrbMol-v2. The lowest few of each spin were then relaxed in PBE0-D3(BJ), which also gave the harmonic vibrations. That used x2c-TZVPPall on C and H, and the energies' basis on other atoms.", "energies": "Single points on those structures, each with a search for lower electronic states, in x2c-TZVPPall (quadruple zeta from K on) with added diffuse functions, and with no counterpoise correction. Open shells are unrestricted, and so is a singlet where that lowers it. Each species has the spin that is lowest in ωB97M-V, which is the main method. ωB97M(2) is a double hybrid.", "CCSD(T)": "On restricted Hartree–Fock orbitals, in x2c-TZVPPall, plus MP2's change on going to x2c-QZVPPall with added diffuse functions. Hf to Hg instead have cc-pwCVTZ-PP and cc-pwCVQZ-PP, with core potentials. The valence is correlated, with any shells just under it, and the rest is frozen. It isn't extrapolated to a complete basis.", "thermal_terms": "An ideal gas at 1 bar, of rigid rotors with PBE0-D3(BJ)'s unscaled harmonic vibrations. The entropy of modes under about 100 cm⁻¹ is damped by Grimme's formula. Only one conformer counts, so entropies and free energies of floppy molecules are rough. All the methods share these terms, and the spin–orbit shift.", "charges_and_bond_orders": "Intrinsic charges and spin populations come from the DFT code's own form of intrinsic atomic orbitals, and bond orders are Wiberg–Mayer indices in similar orbitals.", "spin_orbit_coupling": "Its shift is that of self-consistent two-component PBE0, in a triple-zeta basis with spin–orbit core potentials on heavy atoms. A light degenerate radical has its first-order lowering instead, and a free F, Cl or Br atom has its hydride's shift plus that lowering (an atom's from the DFT code's built-in PBE atom)."}, "check_against_measurements": "This kind of step is unchecked, as the check had no such case. On 16 measured enthalpies of reductive elimination (of H2, CH4, SiH4 or a halogen, mostly from groups 13 and 14), ωB97M-V is off by a mean of 11 kJ/mol (3.7%), and passes the marks that were set beforehand.", "check_of_the_search": "Of 139 random reactions that were searched again, with 2.5 times the effort and other random starts, 0 of 263 species and 2 of 32 saddles came out over 4 kJ/mol lower. The largest fall in a barrier was 41 kJ/mol (13%). The reaction enthalpies moved by a mean of 0.1 kJ/mol (0.04%). That leaves out 1 whose repeat hadn't ended.", "products_less_reactants": {"enthalpy_at_298_K_kJ_per_mol": {"ωB97M-V": 89.5, "PBE0-D3(BJ)": 98.4, "r²SCAN-D4": 95.6, "ωB97M(2)": 96.4, "CCSD(T)": 96.3}, "agreement": "The 5 values agree on its sign. They span 9 kJ/mol, or 10% of ωB97M-V's.", "its_parts_kJ_per_mol": {"ωB97M-V electronic energy": 109.8, "spin–orbit shift": -0.2, "PBE0-D3(BJ) zero-point energy": -23.6, "heating to 298 K": 3.5}, "PBE0-D3(BJ)_entropy_at_298_K_J_per_mol_K": 153, "ωB97M-V_Gibbs_energy_at_1_bar_kJ_per_mol": {"298 K": 44, "500 K": 12, "700 K": -19}, "D3(BJ)_dispersion's_part_of_PBE0's_value_kJ_per_mol": 11.0}, "barrier": {"path": "One step, in the reactant's spin, in which a hydrogen moves from the ligand's β carbon to the centre, through a four-membered ring. No other mechanism was searched, and one may be faster.", "search": "It's the lowest found in 16 tries with the learned potential OrbMol-v2, refined in PBE0-D3(BJ). Only the potential's own saddle, which lies close by, was followed downhill to both sides.", "check_against_measurements": "This reaction counts as unchecked, as the check had too few cases like it. A check on 9 measured activation energies (of β-hydride elimination from alkyls of B, Al and Ga, and of the decay of SiH4, Si2H6 and GeH4) missed its marks, as only 5 gave a saddle in PBE0. With ωB97M-V added for such saddles, 9 of the same cases give one, and ωB97M-V is off by a mean of 10 kJ/mol (6.3%), and most on Si2H6, whose saddle lies under its products. Its changes between like molecules are 83% off, and too few are clear for a verdict.", "from_the_separate_reactants_to_the_saddle_without_tunnelling": {"enthalpy_at_298_K_kJ_per_mol": {"ωB97M-V": 128.1, "PBE0-D3(BJ)": 125.7, "r²SCAN-D4": 114.0, "ωB97M(2)": 130.7, "CCSD(T)": 130.0}, "agreement": "The 5 values agree on its sign. They span 17 kJ/mol, or 13% of ωB97M-V's.", "its_parts_kJ_per_mol": {"ωB97M-V electronic energy": 144.3, "spin–orbit shift": 0.1, "PBE0-D3(BJ) zero-point energy": -15.2, "heating to 298 K": -1.0}, "PBE0-D3(BJ)_entropy_at_298_K_J_per_mol_K": -3, "ωB97M-V_Gibbs_energy_at_1_bar_kJ_per_mol": {"298 K": 129, "500 K": 129, "700 K": 129}, "D3(BJ)_dispersion's_part_of_PBE0's_value_kJ_per_mol": -0.8}, "saddle_in_PBE0-D3(BJ)": {"imaginary_wavenumber_cm⁻¹": 781, "breaking": [{"bond": "C–H", "length_Å": 1.657, "order": 0.32}, {"bond": "In–N", "length_Å": 2.275, "order": 0.47}], "forming": [{"bond": "In–H", "length_Å": 1.9, "order": 0.5}], "moving_hydrogen's_intrinsic_charge_e": -0.15, "centre's_intrinsic_charge_e": 0.57, "atoms_Å": "In 0.000 0.000 0.000; H -1.660 0.020 0.379; H 1.449 0.729 0.515; C -1.147 -2.249 -2.028; C 0.253 -1.902 -1.627; N 0.648 -2.148 -0.376; C 2.087 -2.290 -0.225; H -1.853 -2.042 -1.224; H -1.176 -3.325 -2.226; H -1.451 -1.717 -2.929; H 0.991 -1.968 -2.435; H 0.153 -0.267 -1.875; H 2.339 -2.372 0.832; H 2.653 -1.443 -0.639; H 2.438 -3.200 -0.724"}}, "rates": {"method": "Transition-state theory for this one path, with no tunnelling or recrossing. It's capped where the step or its reverse would outrun the collisions of hard spheres 5 Å across. It's the forward rate alone, in the high-pressure limit, so a small molecule at a reactor's pressure can be far slower, and a surface far faster. The rates aren't checked against measurements, and an error of 10 kJ/mol changes one 8-fold at 300 °C. The methods share their entropies, whose error can be tenfold too, and isn't in the spread.", "200 °C": {"log10_of_the_rate_per_s": {"ωB97M-V": -1.2, "PBE0-D3(BJ)": -1.0, "r²SCAN-D4": 0.3, "ωB97M(2)": -1.5, "CCSD(T)": -1.5}, "spread_across_methods_in_powers_of_ten": 1.8, "in_ωB97M-V": {"set_by": "the saddle", "ΔH_kJ_per_mol": 128, "log10_of_the_prefactor_of_exp(−ΔH/RT)_per_s": 12.9}}, "300 °C": {"log10_of_the_rate_per_s": {"ωB97M-V": 1.3, "PBE0-D3(BJ)": 1.5, "r²SCAN-D4": 2.6, "ωB97M(2)": 1.1, "CCSD(T)": 1.2}, "spread_across_methods_in_powers_of_ten": 1.5, "in_ωB97M-V": {"set_by": "the saddle", "ΔH_kJ_per_mol": 128, "log10_of_the_prefactor_of_exp(−ΔH/RT)_per_s": 13.0}}, "400 °C": {"log10_of_the_rate_per_s": {"ωB97M-V": 3.1, "PBE0-D3(BJ)": 3.3, "r²SCAN-D4": 4.2, "ωB97M(2)": 2.9, "CCSD(T)": 3.0}, "spread_across_methods_in_powers_of_ten": 1.3, "in_ωB97M-V": {"set_by": "the saddle", "ΔH_kJ_per_mol": 128, "log10_of_the_prefactor_of_exp(−ΔH/RT)_per_s": 13.1}}}, "species": [{"species": "InH2(NEtMe)", "name": "(ethylmethylamido)dihydridoindium", "formula": "C3H10InN", "spin": "singlet", "starts_relaxed": {"by the learned potential": 32, "by DFT, until clearly higher": 2}, "in_PBE0-D3(BJ)": {"bonds_to_the_centre": [{"ligand": "H", "count": 2, "distances_Å": {"In–H": 1.709}, "bond_order": 0.94, "relaxed_force_constant_N_per_m": 198, "ligand's_intrinsic_charge_e": -0.17}, {"ligand": "NEtMe", "count": 1, "distances_Å": {"In–N": 2.025}, "bond_order": 1.0, "relaxed_force_constant_N_per_m": 284, "ligand's_intrinsic_charge_e": -0.3}], "angles_degrees": {"H–In–H": [130], "H–In–N": [110, 121]}, "centre's_charge_e": {"intrinsic": 0.64, "Bader": 1.22}, "dipole_moment_D": 0.49, "highest_filled_level_eV": -5.96, "orbital_gap_eV": 4.76, "zero_point_energy_kJ_per_mol": 320.0, "entropy_at_298_K_J_per_mol_K": 370, "strongest_harmonic_infrared_bands_[cm⁻¹,km/mol]": [[579, 129], [1831, 167], [1855, 152], [2946, 80], [2963, 224]], "atoms_Å": "In 0.000 0.000 0.000; H -1.675 0.278 -0.191; H 1.041 0.432 1.296; C -0.906 -1.304 -2.909; C 0.572 -1.511 -2.675; N 1.053 -0.977 -1.427; C 2.466 -1.210 -1.262; H -1.163 -0.241 -2.923; H -1.505 -1.783 -2.130; H -1.202 -1.731 -3.868; H 0.794 -2.590 -2.723; H 1.133 -1.061 -3.510; H 2.823 -0.803 -0.314; H 3.052 -0.743 -2.067; H 2.705 -2.284 -1.274"}}, {"species": "InH3", "name": "indium trihydride", "formula": "H3In", "spin": "singlet", "starts_relaxed": {"by the learned potential": 16, "by DFT, until clearly higher": 3}, "in_PBE0-D3(BJ)": {"bonds_to_the_centre": [{"ligand": "H", "count": 3, "distances_Å": {"In–H": 1.725}, "bond_order": 0.94, "relaxed_force_constant_N_per_m": 189, "ligand's_intrinsic_charge_e": -0.18}], "angles_degrees": {"H–In–H": [120]}, "centre's_charge_e": {"intrinsic": 0.55, "Bader": 1.1}, "dipole_moment_D": 0.0, "highest_filled_level_eV": -8.17, "orbital_gap_eV": 6.27, "zero_point_energy_kJ_per_mol": 43.5, "entropy_at_298_K_J_per_mol_K": 229, "strongest_harmonic_infrared_bands_[cm⁻¹,km/mol]": [[603, 333], [622, 185], [1812, 604]], "atoms_Å": "In 0.000 0.000 0.000; H -1.164 -0.651 -1.095; H 1.631 -0.562 -0.040; H -0.467 1.212 1.135"}}, {"species": "MeN=CHMe", "name": "N-methylethanimine", "formula": "C3H7N", "smiles": "CC=NC", "spin": "singlet"}], "run_times": ["search over shapes, conformers and spins, with the learned potential OrbMol-v2, 3 runs (4 to 15 atoms): 14 to 90 s each on 4 vCPUs (AMD EPYC).", "PBE0-D3(BJ) relaxations and vibrations, in the DFT code (15 atoms): 128 s on 8 vCPUs (AMD EPYC).", "single points in four functionals, with PBE0's charges and bond orders, in the DFT code, 2 runs (15 atoms): 65 to 98 s each on 8 vCPUs (AMD EPYC).", "PBE0-D3(BJ) relaxations and vibrations, in the DFT code, 2 runs (4 to 11 atoms): 15 to 63 s each on 4 vCPUs (AMD EPYC).", "single points in four functionals, with PBE0's charges and bond orders, in the DFT code, 2 runs (4 to 11 atoms): 23 to 34 s each on 4 vCPUs (AMD EPYC).", "PBE0 single points without and with spin–orbit coupling, in the DFT code, 4 runs (4 to 15 atoms): 4 to 13 s each on 4 vCPUs (AMD EPYC).", "CCSD(T) in a triple-zeta basis, and MP2 in a quadruple-zeta one, in the DFT code, 2 runs (15 atoms): 62 to 68 s each on 16 vCPUs (AMD EPYC).", "CCSD(T) in a triple-zeta basis, and MP2 in a quadruple-zeta one, in the DFT code (4 atoms): 9 s on 4 vCPUs (AMD EPYC).", "CCSD(T) in a triple-zeta basis, and MP2 in a quadruple-zeta one, in the DFT code (11 atoms): 12 s on 8 vCPUs (AMD EPYC).", "search for the saddle point, with the learned potential OrbMol-v2 (15 atoms): 122 s on 4 vCPUs (AMD EPYC).", "PBE0-D3(BJ) saddle search and vibrations, in the DFT code (15 atoms): 79 s on 8 vCPUs (AMD EPYC)."]}